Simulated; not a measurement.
{"formula": "La2RhCu4Ga3", "space_group": "P-4m2", "property": "electric field gradients and quadrupole couplings", "method": {"name": "r²SCAN", "program": "dft", "known_error": "In our tests on 74 crystals, 83 quadrupole couplings of various elements lay typically 10% from the measured ones, and within 25% four times in five, though small ones can be far off."}, "notes": ["The gradients are for atoms at rest. Vzz is the tensor's principal value of largest size. A coupling is the size of eQVzz/h, for the isotope's tabulated quadrupole moment Q (Stone, IAEA, INDC(NDS)-0833, 2021). A site's number counts its element's sites in the structure's order."], "caution": "Some of these results are doubtful; see the notes after them.", "structure": {"cell": {"a": 4.192, "c": 10.27}, "sites": [["La", "2g", 0, 0.5, 0.244], ["Rh", "1a", 0, 0, 0], ["Cu", "1c", 0.5, 0.5, 0.5], ["Cu", "1d", 0, 0, 0.5], ["Cu", "2g", 0, 0.5, 0.863], ["Ga", "1b", 0.5, 0.5, 0], ["Ga", "2g", 0, 0.5, 0.6222]], "relaxed_in": "r²SCAN", "starting_structure": "a calculated one from the Alexandria database"}, "values": {"sites": {"La": {"Vzz_1e21_V_per_m2": -2.21, "asymmetry": 0.28, "isotope": "139La", "quadrupole_coupling_size_MHz": 11.0, "highest_NQR_line_MHz": 2.34}, "Rh": {"Vzz_1e21_V_per_m2": 1.46, "asymmetry": 0.0}, "Cu1": {"Vzz_1e21_V_per_m2": -0.16, "asymmetry": 0.0, "Vzz_axis": "along c", "isotope": "63Cu", "quadrupole_coupling_size_MHz": 0.876, "highest_NQR_line_MHz": 0.438}, "Cu2": {"Vzz_1e21_V_per_m2": -0.23, "asymmetry": 0.0, "Vzz_axis": "along c", "isotope": "63Cu", "quadrupole_coupling_size_MHz": 1.24, "highest_NQR_line_MHz": 0.618}, "Cu3": {"Vzz_1e21_V_per_m2": 1.72, "asymmetry": 0.86, "Vzz_axis": "at right angles to c", "isotope": "63Cu", "quadrupole_coupling_size_MHz": 9.14, "highest_NQR_line_MHz": 5.11}, "Ga1": {"Vzz_1e21_V_per_m2": -3.22, "asymmetry": 0.0, "isotope": "69Ga", "quadrupole_coupling_size_MHz": 13.3, "highest_NQR_line_MHz": 6.66}, "Ga2": {"Vzz_1e21_V_per_m2": 0.62, "asymmetry": 0.49, "isotope": "69Ga", "quadrupole_coupling_size_MHz": 2.55, "highest_NQR_line_MHz": 1.33}}}, "ground_state": {"method": "r²SCAN", "program": "dft", "energy_above_hull_meV_per_atom": 101, "magnetic_order": "none"}, "notes_on_the_results": {"notes": ["At Cu1, a coarser mesh of k-points changes the gradient by 14%.", "At Cu2, a coarser mesh of k-points changes the gradient by 5%.", "By Löwdin's projections, Cu1's d orbitals hold 9.69 electrons, and dxy + dx²−y² − (dxz + dyz)/2 − dz² is 0.00, with z along the axis of Vzz; Cu2's d orbitals hold 9.69 electrons, and dxy + dx²−y² − (dxz + dyz)/2 − dz² is +0.01, with z along the axis of Vzz; Cu3's d orbitals hold 9.68 electrons, and dxy + dx²−y² − (dxz + dyz)/2 − dz² is +0.02, with z along the axis of Vzz. These counts move charge from anions to cations, so they compare only between sites with like neighbours, and to about 0.03 electron. A positive imbalance makes Vzz more positive, but uneven p orbitals, which aren't counted, often outweigh it.", "At La, Rh, Ga1 and Ga2, a coarser mesh of k-points may change the gradient by up to a quarter, or by 0.04 × 10²¹ V/m² where it is small.", "Where the asymmetry is near 1, Vzz's sign and axis say little."]}, "run_times": {"this_property": ["r²SCAN single point with electric field gradients (10 atoms, 2,250 k-points): 44 s on 16 vCPUs (AMD EPYC).", "r²SCAN single point with electric field gradients (10 atoms, 1,024 k-points): 86 s on 4 vCPUs (AMD EPYC).", "r²SCAN single point (10 atoms, 486 k-points): 69 s on 4 vCPUs (AMD EPYC).", "Together these used 22 vCPU-minutes."]}}